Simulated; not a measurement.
{"formula": "ZrWCr", "space_group": "Imma", "property": "electric field gradients and quadrupole couplings", "method": {"name": "r²SCAN", "program": "dft", "known_error": "In our tests on 74 crystals, none a known magnet or with a U, 83 quadrupole couplings lay typically 10% from the measured ones, but small ones can be far off, and in four salts with nearly degenerate d orbitals Fe's Mössbauer splittings were mostly 1.6 to 3 times too large."}, "notes": ["The gradients are for atoms at rest. Vzz is the tensor's principal value of largest size. A coupling is the size of eQVzz/h, for the isotope's tabulated quadrupole moment Q (Stone, IAEA, INDC(NDS)-0833, 2021).", "Spin–orbit coupling is left out, which can move the gradients at and beside W. In our tests it moved some heavy elements' by next to nothing, and Bi's in Bi₂Se₃ by over half.", "We haven't compared a gradient at W with measurement, so the known error doesn't cover it.", "The gradients are those of the magnetic state, whose order, uneven filling of the orbitals or slight distortion can give a site a gradient or an asymmetry that the structure's symmetry forbids. Where it makes a site's atoms differ, the largest is given. An NQR line leaves out the hyperfine field of that order, which would split it.", "The remaining notes are on the crystal's structure and ground state.", "r²SCAN puts the magnetic metals Cr, Fe and Co too low in energy beside many of their compounds, so one that has been made can seem unstable, most of all where that element is among its competing phases.", "r²SCAN can give a metal moments that are too large, or that the real one lacks, and can choose the wrong order."], "caution": "Some of these results are doubtful; see the notes after them.", "structure": {"cell": {"a": 5.202, "b": 5.261, "c": 7.511}, "sites": [["Zr", "4e", 0, 0.25, 0.6248], ["W", "4a", 0, 0, 0], ["Cr", "4c", 0.25, 0.25, 0.25]], "relaxed_in": "r²SCAN", "starting_structure": "a calculated one from the Materials Project"}, "values": {"sites": {"Zr": {"Vzz_1e21_V_per_m2": -1.94, "asymmetry": 0.84, "isotope": "91Zr", "quadrupole_coupling_size_MHz": 8.24, "highest_NQR_line_MHz": 2.24}, "W": {"Vzz_1e21_V_per_m2": -6.41, "asymmetry": 0.23}, "Cr": {"Vzz_1e21_V_per_m2": -2.5, "asymmetry": 0.6, "Vzz_axis": "at 47° to its shortest bond (to Cr)", "isotope": "53Cr", "quadrupole_coupling_size_MHz": 9.06, "highest_NQR_line_MHz": 4.8}}}, "ground_state": {"method": "r²SCAN", "program": "dft", "energy_above_hull_meV_per_atom": 93, "magnetic_order": "antiferromagnetic"}, "notes_on_the_results": {"notes": ["By Löwdin's projections, Cr's d orbitals hold 5.12 electrons, and dxy + dx²−y² − (dxz + dyz)/2 − dz² is −0.06, with z along the axis of Vzz. These counts move charge from anions to cations, so they compare only between sites with like neighbours, and to about 0.03 electron. A positive imbalance makes Vzz more positive, but uneven p orbitals, which aren't counted, often outweigh it.", "At Zr and W, a coarser mesh of k-points may change the gradient by up to a quarter, or by 0.04 × 10²¹ V/m² where it is small.", "Where the asymmetry is near 1, Vzz's sign and axis say little."]}, "run_times": {"this_property": ["r²SCAN single point with electric field gradients, 2 runs (12 atoms, spin-polarised): 27 s (420 k-points) and 47 s (864 k-points) on 16 vCPUs (AMD EPYC).", "r²SCAN single point (12 atoms, 420 k-points, spin-polarised): 31 s on 16 vCPUs (AMD EPYC).", "Together these used 28 vCPU-minutes."]}}